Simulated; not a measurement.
{"formula": "Mg2NiO3", "space_group": "P-3m1", "property": "relaxed structure and formation energy", "method": {"name": "r²SCAN+U (U = 2.4 eV on Ni)", "program": "dft", "known_error": "On oxides and halides with a U in our tests, it missed measured formation enthalpies by 0.03 eV per atom and volumes by 1% on average. Its competing phases and elements may have used any of our builds. Put on one zero, their energies agreed within 0.13 meV per atom in nine of ten, but about one magnetic run in fifty ended in another state."}, "notes": ["A learned potential took the relaxation's first steps, and DFT finished it. No distortion of lower symmetry was looked for, except any that an order of spins or orbitals brings, so the crystal may be unstable against one.", "The hull is built from a list of measured and predicted phases of these elements, in the same method. Most of those were relaxed by a learned potential and then loosely by DFT, which in a few left the potential's cell as it was.", "The energies of the metals with a U, and of O₂, F₂ and Cl₂, each have a shift that is fitted to measured formation enthalpies.", "A label such as O1 counts that element's sites, in the structure's order.", "The formation energy is relative to hcp Mg, Ni's fitted energy and O₂'s fitted energy.", "In our tests on oxides of divalent Mn or Ni, the gap in r²SCAN with a U was mostly too narrow, by up to 1.8 eV.", "r²SCAN+U can choose the wrong magnetic order, or give one to a crystal that really has none."], "caution": "Some of these results are doubtful; see the notes after them.", "values": {"formation_energy_eV_per_atom": -2.444, "energy_above_hull_meV_per_atom": 12, "band_gap_eV": 3.87, "gap_is_direct": false, "least_direct_gap_eV": 4.33, "density_g_per_cm3": 4.65, "volume_Å3_per_atom": 9.24, "magnetic_order": "ferromagnetic", "kind_of_order_is_decided_in_this_method": false, "net_moment_μB_per_formula_unit": 2.0, "dimensions_of_bonding": 3, "is_polar": false, "nearest_neighbours_Å": {"Mg–O": 2.09, "Ni–O": 2.1}, "neighbours": {"Mg": "6 O (3 at 2.09 and 3 at 2.10 Å) [MgO₆ octahedron]", "Ni": "6 O at 2.10 Å [NiO₆ octahedron]", "O1": "6 Mg at 2.10 Å", "O2": "3 Mg at 2.09 Å and 3 Ni at 2.10 Å"}, "shortest_distances_of_other_pairs_Å": {"Mg–Ni": 2.95, "Mg–Mg": 2.97, "Ni–Ni": 2.98}, "lowest_mixture_of_other_formulas": [{"formula": "Mg3NiO4", "space_group": "Pm-3m", "share_of_atoms": 0.833, "formation_energy_eV_per_atom": -2.607, "structure_is_from": "the Materials Project"}, {"formula": "MgNi3O4", "space_group": "Pm-3m", "share_of_atoms": 0.167, "formation_energy_eV_per_atom": -1.7, "structure_is_from": "our own calculations"}], "energy_above_that_mixture_meV_per_atom": 12}, "structure": {"cell": {"a": 2.975, "c": 7.231}, "sites": [["Mg", "2d", "1/3", "2/3", 0.3321], ["Ni", "1a", 0, 0, 0], ["O", "1b", 0, 0, 0.5], ["O", "2d", "1/3", "2/3", 0.8319]], "relaxed_in": "r²SCAN+U (U = 2.4 eV on Ni)", "before_relaxation": {"source": "a calculated one from the Open Quantum Materials Database", "space_group": "P-3m1", "cell": {"a": 2.957, "c": 7.213}, "sites": [["Mg", "2d", "1/3", "2/3", 0.332], ["Ni", "1a", 0, 0, 0], ["O", "1b", 0, 0, 0.5], ["O", "2d", "1/3", "2/3", 0.8324]]}}, "notes_on_the_results": {"notes": ["Another state ties with parallel spins, which are shown by convention.", "Through its 6 O, Mg shares edges with 9 Mg and 3 Ni, and corners with 3 Mg (Mg–O–Mg 180°) and 3 Ni. Through its 6 O, Ni shares edges with 6 Mg and 6 Ni, and corners with 6 Mg.", "Another structure of this formula, one from OQMD in space group Immm, lies 9 meV per atom below the crystal. That structure has a formation energy of −2.453 eV per atom and 9.2 Å³ per atom, and is listed with 6 atoms in its primitive cell. On its own mesh of k-points, that structure's gap is 4.0 eV in r²SCAN+U (a full calculation may find another magnetic order, and a gap that differs by about 1 eV).", "The magnetic order is undecided, since the lowest states are too close to rank with confidence.", "The gap depends on the order: in r²SCAN+U and on the same k-points, another state, with opposed spins and no net moment, has a gap that is 0.08 eV wider.", "Occupations of the d shells' natural orbitals, out of 1 for each spin, with U = 2.4 eV on Ni: Ni, majority 1.00 × 5 and minority 1.00 × 3, 0.15 × 2.", "The band gap runs from the top of the valence bands at A in the majority spin to the bottom of the conduction bands at a point near k = (0.18, 0, 0.4) in the other. The least direct gap within one spin lies at a point near k = (0.19, 0, 0.41). Here k is in the reciprocal axes of the conventional cell."]}, "run_times": {"relaxation_and_ground_state": ["The learned potential PET-OMat, first guess at the structure, which DFT may not use (6 atoms): 10 s on 4 vCPUs (AMD EPYC).", "r²SCAN+U single point, 11 runs: from 5 s (6 atoms, 243 k-points, light settings) to 17 s (12 atoms, 441 k-points, spin-polarised) on 4 vCPUs (AMD EPYC), summing to 1.7 min.", "r²SCAN+U single point, 2 runs (24 atoms, 64 k-points, spin-polarised, light settings): 7 to 8 s each on 16 vCPUs (AMD EPYC).", "r²SCAN+U relaxation (6 atoms, 243 k-points, spin-polarised, 5 steps): 11 s on 4 vCPUs (AMD EPYC).", "r²SCAN+U single point with band energies, 2 runs (6 atoms, 882 k-points, spin-polarised): 15 s (bands at 22 k-points) and 16 s (bands at 141 k-points) on 4 vCPUs (AMD EPYC).", "Together these used 14 vCPU-minutes."]}}